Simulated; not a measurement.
{"formula": "K2Sr2TeO6", "space_group": "C2/m", "property": "electric field gradients and quadrupole couplings", "method": {"name": "r²SCAN", "program": "dft", "known_error": "In our tests on 74 crystals, 83 quadrupole couplings of various elements lay typically 10% from the measured ones, and within 25% four times in five, though small ones can be far off."}, "notes": ["The gradients are for atoms at rest. Vzz is the tensor's principal value of largest size. A coupling is the size of eQVzz/h, for the isotope's tabulated quadrupole moment Q (Stone, IAEA, INDC(NDS)-0833, 2021). A site's number counts its element's sites in the structure's order.", "Spin–orbit coupling is left out, which can move the gradients at and beside Te. In our tests it moved some heavy elements' by next to nothing, and Bi's in Bi₂Se₃ by over half.", "The remaining notes are on the crystal's structure and ground state.", "The gap in r²SCAN is typically 20 to 30% too narrow, by our tests."], "structure": {"cell": {"a": 6.191, "b": 10.332, "c": 6.528, "beta": 106.25}, "sites": [["K", "4g", 0, 0.1625, 0], ["Sr", "4h", 0, 0.3378, 0.5], ["Te", "2c", 0, 0, 0.5], ["O", "4i", 0.2038, 0, 0.3191], ["O", "8j", 0.1842, 0.1369, 0.6732]], "relaxed_in": "r²SCAN", "starting_structure": "a calculated one from the Alexandria database"}, "values": {"sites": {"K": {"Vzz_1e21_V_per_m2": -4.67, "asymmetry": 0.04, "Vzz_axis": "at 21° to its shortest bond (to O)", "isotope": "39K", "quadrupole_coupling_size_MHz": 6.81, "highest_NQR_line_MHz": 3.4}, "Sr": {"Vzz_1e21_V_per_m2": 10.7, "asymmetry": 0.32, "isotope": "87Sr", "quadrupole_coupling_size_MHz": 79.1, "highest_NQR_line_MHz": 13.1}, "Te": {"Vzz_1e21_V_per_m2": 1.51, "asymmetry": 0.08}, "O1": {"Vzz_1e21_V_per_m2": 11.1, "asymmetry": 0.02, "isotope": "17O", "quadrupole_coupling_size_MHz": 6.88, "highest_NQR_line_MHz": 2.06}, "O2": {"Vzz_1e21_V_per_m2": 11.6, "asymmetry": 0.04, "isotope": "17O", "quadrupole_coupling_size_MHz": 7.21, "highest_NQR_line_MHz": 2.16}}}, "ground_state": {"method": "r²SCAN", "program": "dft", "energy_above_hull_meV_per_atom": 43, "magnetic_order": "none"}, "run_times": {"this_property": ["r²SCAN single point with electric field gradients (11 atoms, 192 k-points): 20 s on 4 vCPUs (Intel Xeon)."]}}